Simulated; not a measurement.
{"formula": "TlMgVBr6", "space_group": "C2", "property": "magnetic ground state among collinear orders", "method": {"name": "r²SCAN+U+rVV10 (U = 1 eV on V)", "program": "dft", "known_error": "On oxides and halides with a U in our tests, it told rightly whether a magnet has a net moment or is an antiferromagnet in 158 of 184, missed measured ordered moments by 0.3 μB on average, and gave an order to 10 of 11 that really have none. Its competing phases and elements may have used any of our builds. Put on one zero, their energies agreed within 0.13 meV per atom in nine of ten, but about one magnetic run in fifty ended in another state."}, "notes": ["The moments are spins alone, and a site's is that within a sphere whose radius is about 0.4 of its atom's shortest bond.", "The values with spin–orbit coupling rest on a further run, with no atom moved and the spins started along c. All the others leave it out.", "In our tests on five chlorides and bromides, the gap in r²SCAN with a U was up to 1.5 eV too narrow.", "With a U, an order of the d orbitals can distort a crystal far more than it really does."], "caution": "Some of these results are doubtful; see the notes after them.", "structure": {"cell": {"a": 6.77, "b": 11.707, "c": 7.051, "beta": 90.64}, "sites": [["Tl", "2a", 0, 0, 0], ["Mg", "2b", 0, 0.3323, 0.5], ["V", "2b", 0, 0.6676, 0.5], ["Br", "4c", 0.1228, 0.5047, 0.7144], ["Br", "4c", 0.1789, 0.8092, 0.7126], ["Br", "4c", 0.1942, 0.1818, 0.7116]], "relaxed_in": "r²SCAN+U+rVV10 (U = 1 eV on V)", "starting_structure": "a calculated one from the Alexandria database"}, "values": {"magnetic_order": "ferromagnetic", "kind_of_order_is_decided_in_this_method": false, "net_moment_μB_per_formula_unit": 2.0, "magnetisation_T": 0.083, "site_moments_μB": {"V": 1.86}, "with_spin_orbit": {"sizes_of_spin_moments_μB": {"V": 1.86}, "net_spin_moment_μB_per_formula_unit": 2.0}, "without_it_on_the_same_k_points": {"sizes_of_spin_moments_μB": {"V": 1.86}, "net_spin_moment_μB_per_formula_unit": 2.0}, "list_of_orders": [{"order": "spins opposed in 2/3 of the V–V pairs at 6.76 Å and all at 7.05 Å", "energy_meV_per_magnetic_atom": -0.2}, {"order": "spins opposed in none of the V–V pairs at 6.76 Å and all at 7.05 Å", "energy_meV_per_magnetic_atom": -0.1}, {"order": "parallel spins", "energy_meV_per_magnetic_atom": 0}, {"order": "spins opposed in 2/3 of the V–V pairs at 6.76 Å and none at 7.05 Å", "energy_meV_per_magnetic_atom": 0.0}]}, "ground_state": {"method": "r²SCAN+U+rVV10", "program": "dft", "energy_above_hull_meV_per_atom": 40}, "notes_on_the_results": {"notes": ["By their coarse meshes of k-points, the list's energies can be several meV off.", "The lowest orders that were compared lie within 1 meV per magnetic atom of each other, so in this method the crystal would order only below about 10 K, if at all, unless other pairs of spins couple more strongly.", "The crystal's relaxation began in space group P312 with 9 atoms in the primitive cell, and didn't keep that symmetry.", "The magnetic order is undecided, since the lowest states are too close to rank with confidence. One of them has opposed spins and no net moment, and the values are for another.", "No state is clearly lower than this one, of those found from seven collinear starts. The list's distances and energies, per V, are from rougher runs with fewer k-points, on the structure relaxed from parallel spins. With the full k-points, and relaxed only where that promised a gain, the best other state lies 0.2 meV per V lower. That is so slight that parallel spins are shown by convention. The gap depends on the order: in r²SCAN+U+rVV10 and on the same k-points, another state, with opposed spins and no net moment, has a gap that is 0.08 eV wider. The list leaves out the state without moments, which lies at +1902.", "The electrons with a U may settle in several states, and this is the lowest that a search found in this cell. The orbitals with a U have less symmetry than the starting structure, and the atoms were free to follow. A run that starts from free atoms' orbitals, with high parallel spins, ends instead in a metal. That lies 38 meV per atom above the lowest state that a search of the orbitals finds, with both on a starting guess that a learned potential had relaxed and DFT hadn't."]}}